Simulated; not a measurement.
{"property": "migration barrier of a dopant or an impurity", "host": "MgO", "host_structure": "rock-salt", "guest": "Zn", "defect": "interstitial Zn", "charge": 2, "unpaired_electrons": 0, "choice_of_charge": "A rough first look in r²SCAN tried the charges +2 and 0. This one was taken as the lowest of those over part of the gap. It needn't be the stable one at a given Fermi level.", "definition": "The highest point of the lowest path that was found on which the guest can travel without end in at least one direction, counted from the defect's lowest form (a form is a relaxed local minimum), at a fixed charge and spin. As for diffusion in equilibrium, the path needn't pass through that form, though a guest that starts there has to get out of it first. The guest may take a host atom's site while that atom stays beside it (within 3.3 Å for the lowest form, unless the path has a lower one, and about 4.7 Å on the way, or 0.3 Å more in the larger cell). It leaves out the energy to form the defect, and any trapping at others.", "method": "Plane-wave PAW DFT in our DFT code, on the host's r²SCAN lattice, with the supercell fixed and all atoms free. Forms were relaxed from many starts and joined by climbing-image elastic bands, in r²SCAN at 420 eV, in 128 sites with one mean-value k-point. The search then went on from its low forms and hops in 250 sites with the Γ point. In all it took 77 relaxations and 39 bands in r²SCAN. r²SCAN's barrier is from single points on the deciding structures, at 520 eV with one mean-value k-point. HSE06's adds to each of those the change from r²SCAN to HSE06 in the 128-site cell, where both relaxed the forms and the bands. HSE06 had no search of its own. The barrier has no spin polarisation. Single points at 420 eV, with the searches' k-points, then tested the lowest form and the highest saddle against r²SCAN's triplet and, if that lay under 2.5 eV above, against a start with opposite spins. Warnings about magnetism can come from those. A charged cell has a uniform background, and no correction, which would nearly cancel in a barrier. There is no zero-point, thermal, spin–orbit or added dispersion term.", "known_errors": "Against measured barriers of interstitials, r²SCAN missed 13 in covalent semiconductors, mostly silicon, by 0.11 eV on average (at worst 0.75 too low); 5 of H, Li and He in TiO₂, SnO₂ and In₂O₃ by 0.42 eV on average (at worst 1.15 too low); and 10 loosely measured ones, most in nitrides, by 0.43 eV on average (at worst 1.15 too low). HSE06 did about as well. None was of a halogen or in HfO₂, ZrO₂ or Al₂O₃, and a measured barrier can include trapping or be along a harder direction. The search can miss a lower form or path. A second one, with other random starts and twice the effort, moved 3 of 97 barriers by over 0.1 eV. VASP, on the same structures, came within 0.02 eV of 18 r²SCAN barriers of closed-shell defects in hosts with a gap, on average, and 0.11 at worst.", "migration_barrier_eV": {"r2SCAN": 0.83, "HSE06": 0.86}, "r2SCAN_barrier_is_for_travel": "in all three dimensions", "directions": {"about": "These are r²SCAN's as relaxed, and those by extent count from form A. Directions and planes are in the conventional cell, and stand for their equivalents, which together may span more dimensions than one path does. All but the lowest had a lighter search, and so are upper bounds.", "r2SCAN_barriers_by_extent_of_travel_eV": {"in all three dimensions": 0.83}}, "path": {"about": "Structures and energies here are r²SCAN's as relaxed, before the final single points, and energies count from form A. A letter stands for all of a form's copies by symmetry, and a hop may be taken either way. Up to five of the lowest forms are listed, with those on the path. Other atoms than those named may lie well off their sites.", "forms": {"A": {"r2SCAN_energy_eV": 0.0, "is": "Zn between the sites. Nearest to the guest are 4 O at 1.87 to 1.88 Å and 4 Mg at 2.27 Å."}}, "hops": [{"hop": 1, "between": ["A", "A"], "largest_moves": "Zn by 2.1 Å", "r2SCAN_energies_along_it_eV": [0.0, 0.27, 0.83, 0.5, 0.11, 0.0], "is_the_highest": true}], "a_sequence_of_hops_that_repeats": [1], "at_the_highest_saddle": "Nearest to the guest are 2 O at 1.77 Å and 2 Mg at 2.18 Å."}, "r2SCAN_as_relaxed_by_sites_in_the_supercell_eV": {"128": 0.9, "250": 0.83, "128, for the larger cell's form and saddle": 0.9}, "structures": {"about": "The cells are the host's r²SCAN ones. The atoms are those within 4.5 Å of the guest, in Å from it, as r²SCAN relaxed them. The saddle needn't lie beside the lowest form.", "space_group": "Fm-3m (225)", "conventional_cell_ang": [[4.204, 0.0, 0.0], [0.0, 4.204, 0.0], [0.0, 0.0, 4.204]], "supercell_ang": [[0.0, 10.511, 10.511], [10.511, 0.0, 10.511], [10.511, 10.511, 0.0]], "lowest_form": ["Zn 0.00 0.00 0.00", "O -1.08 -1.08 -1.08", "O -1.08 1.08 1.08", "O 1.08 -1.08 1.08", "O 1.08 1.08 -1.08", "Mg -1.31 -1.31 1.31", "Mg 1.31 1.31 1.31", "Mg 1.31 -1.31 -1.31", "Mg -1.31 1.31 -1.31", "O -1.06 -1.06 3.20", "O -3.20 1.06 -1.06", "O -3.20 -1.06 1.06", "O -1.06 -3.20 1.06", "O 1.06 1.06 3.20", "O 1.06 -3.20 -1.06", "O 3.20 -1.06 -1.06", "O 3.20 1.06 1.06", "O 1.06 -1.06 -3.20", "O -1.06 1.06 -3.20", "O -1.06 3.20 -1.06", "O 1.06 3.20 1.06", "Mg 1.06 -1.06 3.20", "Mg -1.06 1.06 3.20", "Mg -3.20 1.06 1.06", "Mg 1.06 -3.20 1.06", "Mg -1.06 -3.20 -1.06", "Mg 3.21 -1.06 1.06", "Mg -3.20 -1.06 -1.06", "Mg -1.06 3.21 1.06", "Mg 1.06 3.21 -1.06", "Mg 3.21 1.06 -1.06", "Mg -1.06 -1.06 -3.21", "Mg 1.06 1.06 -3.21"], "highest_saddle": ["Zn 0.00 0.00 0.00", "O 0.00 1.25 -1.25", "O 0.00 -1.25 1.25", "Mg 0.00 1.54 1.54", "Mg 0.00 -1.54 -1.54", "O 1.91 1.04 1.04", "O -1.91 1.04 1.04", "O 1.91 -1.04 -1.04", "O -1.91 -1.04 -1.04", "Mg 2.13 1.12 -1.12", "Mg 2.13 -1.12 1.12", "Mg -2.13 1.12 -1.12", "Mg -2.13 -1.12 1.12", "Mg 0.00 3.26 -1.09", "Mg 0.00 -1.09 3.26", "Mg 0.00 -3.26 1.09", "Mg 0.00 1.09 -3.26", "O 0.00 1.07 3.33", "O 0.00 3.33 1.07", "O 0.00 -3.33 -1.07", "O 0.00 -1.07 -3.33", "O 2.10 -1.05 3.18", "O 2.10 3.18 -1.05", "O -2.10 -1.05 3.18", "O -2.10 3.18 -1.05", "O 2.10 1.05 -3.18", "O 2.10 -3.18 1.05", "O -2.10 1.05 -3.18", "O -2.10 -3.18 1.05", "Mg 2.12 1.04 3.24", "Mg 2.12 3.24 1.04", "Mg -2.12 1.04 3.24", "Mg -2.12 3.24 1.04", "Mg 2.12 -1.04 -3.24", "Mg 2.12 -3.24 -1.04", "Mg -2.12 -1.04 -3.24", "Mg -2.12 -3.24 -1.04", "O 4.16 -1.04 1.04", "O 4.16 1.04 -1.04", "O -4.16 1.04 -1.04", "O -4.16 -1.04 1.04", "Mg 4.20 1.05 1.05", "Mg -4.20 1.05 1.05", "Mg 4.20 -1.05 -1.05", "Mg -4.20 -1.05 -1.05"]}, "warnings_in_any_run_including_those_set_aside": {"cutoff_below_recommended": "The cutoff of 420 eV is below the recommended 500 eV.", "neb_end_point": "The last end point is at least 0.600 eV higher than another geometry on the same side of the energy maximum, so the barrier from this end point is underestimated.", "lost_moment": "An atom or the cell lost its initial magnetic moment."}, "run_times": ["a first look at one charge, with several r²SCAN relaxations side by side, in our DFT code (129 atoms): 127 s on 16 vCPUs (AMD EPYC).", "a stretch of the search, which is many r²SCAN relaxations and elastic bands, in our DFT code, 2 runs (129 to 251 atoms): 2,742 to 3,887 s each on 16 vCPUs (AMD EPYC).", "r²SCAN single point, in our DFT code, 2 runs (129 atoms): 25 to 30 s each on 16 vCPUs (AMD EPYC).", "r²SCAN single point, at the higher cutoff and on the finer mesh, in our DFT code, 2 runs (251 atoms): 59 to 61 s each on 16 vCPUs (AMD EPYC).", "relaxations in r²SCAN and then in HSE06, in our DFT code (129 atoms): 129 s on 16 vCPUs (AMD EPYC).", "elastic bands in r²SCAN and then in HSE06, with their ends' relaxations, in our DFT code (129 atoms): 483 s on 16 vCPUs (AMD EPYC).", "HSE06 single point, in our DFT code (129 atoms): 92 s on 16 vCPUs (AMD EPYC).", "r²SCAN single points that test a closed shell against spin-polarised states, in our DFT code, 3 runs (129 to 251 atoms): 69 to 132 s each on 16 vCPUs (AMD EPYC)."]}